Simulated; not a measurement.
{"material": "amorphous La₀.₈Dy₀.₂O₁.₅ on GaN", "family": "amorphous insulators on GaN and silicon carbide", "design": {"channel": "GaN", "host": "La", "guest": "Dy", "share": 0.2, "nitrogen": 0}, "what": "one cell of amorphous La₀.₈Dy₀.₂O₁.₅", "formula": "Dy7La29O54", "method": "Quenched from the melt with the learned potential PET-MAD, which also gave the vibrations, and relaxed with its cell in r²SCAN (our DFT code). The gap with vibrations is from one snapshot, so its difference from the gap at rest is noisy. A gap is at Γ. It passes over one filled level for every 20 anions, and up to as many empty ones that are spread over fewer than ten atoms. The optical permittivity is from r²SCAN in VASP.", "check_against_measurements": {"summary": "Barriers for holes were compared with 18 photoemission values from three groups, mostly of simple oxides on GaN. A change of insulator within one group's values was 0.63 eV off, against 1.03 eV for predicting no change, but among the metal oxides alone it was hardly better than predicting no change. Barriers for electrons failed the same check (1.6 eV off, no better than no change), and oxynitrides, the interface's own dipole and the other properties are unchecked.", "properties": {"barrier for holes": {"bar": "missed, with an error in a change of 0.63 eV, where 0.5 was allowed and predicting no change gives 1.03", "least_change_taken_as_resolved": "0.65 eV"}}, "failed": {"barrier for electrons": "an error in a change of 1.63 eV, against a bar of 0.50 and 1.60 for predicting no change"}}, "known_limit": "Against 12 measured cases on GaN and SiC, ten of this method's conduction edges were within about 0.8 eV, as often high as low. MgO's was about 3 eV too low, and that of an oxide of Al and Ti 1.5 eV too high. So a change in the barrier for electrons between insulators was no better than predicting none. Where our DFT code holds a lanthanide's 4f shell in the core, it uses pslibrary's PAW files with an added f projector. That projector was set by agreement with VASP, so a repeat in VASP isn't wholly independent.", "caveats": ["The learned potential treated Dy as Y. DFT has Dy with its 4f shell in the core, so the edges leave out any 4f levels.", "By our own rule, a cell is partly crystallised if its cations' strongest Bragg peak is over half a perfect crystal's. Glassy ones have 0.15 to 0.4 of it, and some lie between.", "The hybrid's gaps of these glasses can miss those of real films by about 2 eV either way. Silica's is 9.9 eV against a measured 8.9 (Afanas'ev and Stesmans, 2000), and MgO's barriers on GaN are 2.3 eV for holes and 0.1 for electrons, against a measured 1.2 and 2.8 (Supardan and colleagues, 2019)."], "quench_ps": 13.8, "partly_crystallised": true, "density_g_cm3": 6.666, "optical_permittivity_zz": 4.226, "gap_ev": {"r2scan": 3.801, "hse06": 4.798, "dielectric_dependent_pbe0": 5.417, "dielectric_dependent_pbe0_with_vibrations": 5.091}, "cations": {"Dy": {"anions_around": 6.0, "median_bond_angstrom": 2.287}, "La": {"anions_around": 6.414, "median_bond_angstrom": 2.456}}, "largest_force_left_ev_angstrom": 0.097, "structure_from_learned_potential": {"lattice_angstrom": [[11.537, 0.0, 0.0], [0.0, 11.537, 0.0], [0.0, 0.0, 11.537]], "sites_fractional": [["La", 0.5146, 0.7189, 0.2559], ["O", 0.2848, 0.3343, 0.0037], ["O", 0.0915, 0.3878, 0.7273], ["Dy", 0.5279, 0.9328, 0.7911], ["La", 0.2721, 0.7348, 0.8003], ["O", 0.6582, 0.8141, 0.3801], ["La", 0.5364, 0.6536, 0.9391], ["O", 0.111, 0.5341, 0.9719], ["O", 0.1248, 0.9047, 0.7838], ["O", 0.8822, 0.2455, 0.3122], ["O", 0.8784, 0.5574, 0.7792], ["La", 0.2911, 0.0189, 0.4361], ["O", 0.3358, 0.7133, 0.0001], ["O", 0.1301, 0.1618, 0.8326], ["La", 0.7609, 0.9637, 0.4724], ["La", 0.7508, 0.2971, 0.4829], ["O", 0.1237, 0.5062, 0.4503], ["La", 0.0335, 0.0016, 0.9498], ["Dy", 0.0303, 0.2133, 0.6737], ["O", 0.6334, 0.1219, 0.4561], ["O", 0.1719, 0.968, 0.0936], ["La", 0.2318, 0.6633, 0.4085], ["O", 0.8793, 0.1217, 0.5752], ["O", 0.677, 0.267, 0.6841], ["O", 0.1911, 0.361, 0.26], ["O", 0.38, 0.2152, 0.4063], ["O", 0.1191, 0.6783, 0.211], ["Dy", 0.4934, 0.5451, 0.6322], ["La", 0.7633, 0.1007, 0.7719], ["La", 0.2796, 0.3826, 0.7934], ["La", 0.9519, 0.6323, 0.0608], ["La", 0.4903, 0.2308, 0.9667], ["O", 0.9296, 0.8398, 0.0759], ["O", 0.8896, 0.7419, 0.5764], ["La", 0.0106, 0.5436, 0.6251], ["O", 0.8727, 0.5774, 0.2449], ["O", 0.9011, 0.4044, 0.0728], ["La", 0.8179, 0.1931, 0.1084], ["La", 0.7749, 0.6418, 0.4192], ["La", 0.2747, 0.5366, 0.096], ["O", 0.6642, 0.8309, 0.878], ["O", 0.1497, 0.0841, 0.3102], ["O", 0.6788, 0.3097, 0.9885], ["La", 0.4826, 0.4137, 0.3271], ["O", 0.8332, 0.0366, 0.9559], ["O", 0.6413, 0.6635, 0.5743], ["O", 0.6202, 0.5474, 0.7823], ["O", 0.5543, 0.8226, 0.0929], ["La", 0.051, 0.8676, 0.5915], ["La", 0.3621, 0.9068, 0.0717], ["La", 0.0619, 0.8732, 0.2405], ["O", 0.8972, 0.2518, 0.8126], ["O", 0.3872, 0.2094, 0.7812], ["O", 0.5042, 0.5209, 0.0845], ["O", 0.4621, 0.7616, 0.728], ["O", 0.3526, 0.3865, 0.597], ["Dy", 0.9982, 0.1288, 0.4082], ["La", 0.2149, 0.1905, 0.1485], ["La", 0.7042, 0.4741, 0.1334], ["La", 0.4882, 0.2188, 0.5986], ["O", 0.8685, 0.4661, 0.4825], ["O", 0.3559, 0.9377, 0.8757], ["O", 0.0237, 0.1772, 0.0672], ["O", 0.4126, 0.6582, 0.4983], ["O", 0.1465, 0.0686, 0.5874], ["O", 0.713, 0.0326, 0.1771], ["O", 0.0613, 0.2823, 0.4957], ["O", 0.1692, 0.8545, 0.4253], ["O", 0.6249, 0.5576, 0.307], ["La", 0.9919, 0.4282, 0.3071], ["Dy", 0.7385, 0.8865, 0.0451], ["Dy", 0.2285, 0.3429, 0.4532], ["La", 0.753, 0.4053, 0.8223], ["O", 0.1512, 0.6957, 0.6293], ["O", 0.4085, 0.005, 0.621], ["O", 0.5911, 0.0901, 0.8712], ["O", 0.4215, 0.9047, 0.3244], ["O", 0.3624, 0.578, 0.276], ["O", 0.3719, 0.5531, 0.7954], ["La", 0.0405, 0.3435, 0.9412], ["Dy", 0.2612, 0.0516, 0.7519], ["O", 0.5733, 0.397, 0.5051], ["La", 0.5095, 0.8229, 0.5335], ["O", 0.9418, 0.9456, 0.3935], ["La", 0.7512, 0.7129, 0.732], ["La", 0.5499, 0.0951, 0.2707], ["O", 0.7421, 0.6341, 0.0192], ["O", 0.4114, 0.1121, 0.1127], ["O", 0.6135, 0.2902, 0.2403], ["O", 0.673, 0.9271, 0.6516]]}, "structure_after_r2scan": {"lattice_angstrom": [[12.168, -0.138, 0.081], [-0.138, 11.226, -0.111], [0.081, -0.111, 10.999]], "sites_fractional": [["La", 0.5323, 0.7252, 0.2383], ["O", 0.2624, 0.3451, 0.9888], ["O", 0.0787, 0.3793, 0.7242], ["Dy", 0.5324, 0.9366, 0.8718], ["La", 0.291, 0.7501, 0.7691], ["O", 0.6591, 0.8276, 0.365], ["La", 0.5173, 0.6335, 0.9372], ["O", 0.0967, 0.5332, 0.9804], ["O", 0.1449, 0.9128, 0.7649], ["O", 0.8651, 0.2631, 0.291], ["O", 0.8636, 0.5697, 0.8054], ["La", 0.2891, 0.013, 0.4385], ["O", 0.3443, 0.7072, 0.0151], ["O", 0.1263, 0.1552, 0.8528], ["La", 0.7755, 0.9782, 0.4535], ["La", 0.7308, 0.3159, 0.4421], ["O", 0.1045, 0.4804, 0.4571], ["La", 0.0384, 0.9903, 0.9588], ["Dy", 0.0266, 0.1914, 0.6667], ["O", 0.6369, 0.1113, 0.4472], ["O", 0.1547, 0.9454, 0.1189], ["La", 0.2417, 0.6319, 0.4399], ["O", 0.9197, 0.0275, 0.6397], ["O", 0.7227, 0.248, 0.6451], ["O", 0.255, 0.3688, 0.2648], ["O", 0.4068, 0.1885, 0.405], ["O", 0.1388, 0.6253, 0.2432], ["Dy", 0.4909, 0.5453, 0.6292], ["La", 0.7704, 0.0712, 0.776], ["La", 0.2657, 0.3931, 0.7606], ["La", 0.9282, 0.6171, 0.0077], ["La", 0.4843, 0.2669, 0.9594], ["O", 0.9348, 0.8215, 0.0561], ["O", 0.8836, 0.7323, 0.5808], ["La", 0.9932, 0.5376, 0.6282], ["O", 0.9024, 0.6321, 0.248], ["O", 0.8825, 0.4191, 0.0644], ["La", 0.8099, 0.1983, 0.0965], ["La", 0.7705, 0.6558, 0.4113], ["La", 0.2644, 0.5329, 0.1066], ["O", 0.7093, 0.8765, 0.8761], ["O", 0.1765, 0.1383, 0.3301], ["O", 0.676, 0.3052, 0.9761], ["La", 0.4568, 0.3994, 0.3393], ["O", 0.8527, 0.035, 0.9736], ["O", 0.6263, 0.6656, 0.5656], ["O", 0.6129, 0.5285, 0.7833], ["O", 0.5427, 0.8735, 0.0639], ["La", 0.0395, 0.8618, 0.5926], ["La", 0.3401, 0.8978, 0.0954], ["La", 0.047, 0.8045, 0.2451], ["O", 0.8985, 0.2446, 0.8233], ["O", 0.3863, 0.2389, 0.7727], ["O", 0.495, 0.4675, 0.0666], ["O", 0.507, 0.7728, 0.7692], ["O", 0.3282, 0.4346, 0.545], ["Dy", 0.0, 0.1335, 0.3179], ["La", 0.2346, 0.1995, 0.1385], ["La", 0.685, 0.4645, 0.1319], ["La", 0.5161, 0.1879, 0.6089], ["O", 0.8599, 0.4795, 0.4651], ["O", 0.3496, 0.9424, 0.8899], ["O", 0.0298, 0.1836, 0.1143], ["O", 0.3814, 0.7017, 0.5753], ["O", 0.1999, 0.1519, 0.5982], ["O", 0.7281, 0.032, 0.1934], ["O", 0.02, 0.248, 0.4771], ["O", 0.1636, 0.8368, 0.4263], ["O", 0.6251, 0.5504, 0.3121], ["La", 0.9877, 0.4579, 0.2961], ["Dy", 0.7544, 0.8792, 0.0642], ["Dy", 0.2025, 0.3065, 0.4546], ["La", 0.7544, 0.3871, 0.8003], ["O", 0.1367, 0.6759, 0.645], ["O", 0.3976, 0.9989, 0.6202], ["O", 0.5787, 0.1164, 0.8219], ["O", 0.4228, 0.9078, 0.3137], ["O", 0.3878, 0.601, 0.2909], ["O", 0.3738, 0.5557, 0.7956], ["La", 0.0401, 0.3327, 0.9448], ["Dy", 0.2716, 0.0702, 0.7636], ["O", 0.5553, 0.3856, 0.5241], ["La", 0.521, 0.8433, 0.5456], ["O", 0.9512, 0.9502, 0.3657], ["La", 0.7316, 0.7232, 0.732], ["La", 0.5479, 0.0837, 0.2607], ["O", 0.6905, 0.6676, 0.0659], ["O", 0.4133, 0.1251, 0.0965], ["O", 0.6139, 0.2916, 0.2492], ["O", 0.6837, 0.9215, 0.6319]]}, "run_times": ["r²SCAN and HSE06 on the channel's crystal in our DFT code (4 atoms): 11 s on 16 vCPUs (Intel Xeon).", "melt, quench and vibrations of the glass with PET-MAD, 6 runs (90 atoms): 1,246 to 1,771 s each on 4 vCPUs (AMD EPYC).", "r²SCAN relaxation of the glass in our DFT code, 6 runs (90 atoms): 284 to 1,079 s each on 16 vCPUs (Intel Xeon).", "levels of the glass in our DFT code, once with HSE06 and twice with dielectric-dependent PBE0, 6 runs (90 atoms): 351 to 621 s each on 16 vCPUs (Intel Xeon).", "melt and quench of the insulator on the channel with PET-MAD, 10 runs (277 atoms): 611 to 4,599 s each on 16 vCPUs (AMD EPYC, Intel Xeon).", "r²SCAN relaxation of the stack in our DFT code, 10 runs (367 atoms): 597 to 1,580 s each on 16 vCPUs (Intel Xeon)."]}